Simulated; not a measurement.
{"formula": "PdPt9Sn2", "space_group": "P4/mmm", "property": "Bader charges", "method": {"name": "r²SCAN, with Bader's analysis of the density", "program": "our DFT code", "known_error": "In our tests on over 100 crystals, our DFT code's and VASP's mean charges of an element differed by 0.01 e in the median, and by about 0.3 e at most, in perchlorates, where our DFT code's match a calculation with all the electrons."}, "notes": ["Sites are numbered by element in the order of the structure's list, and are given only where an element's atoms differ by 0.05 e or more.", "A Bader charge is not an oxidation state: in a salt it's usually smaller, and in an alloy it also counts how the atoms share the space.", "Our own script averages the atoms' charges, and gives any maximum of the density on a bond between two like atoms of a non-metal or metalloid to those atoms.", "Electrons between the atoms, as in an electride, count as an atom's unless the density has a maximum there.", "The values leave out spin–orbit coupling."], "values": {"mean_charges_e": {"Pd": 0.16, "Pt": -0.3, "Sn": 1.27}, "charges_of_unlike_sites_e": {"Pt1": -0.09, "Pt2": -0.38, "Pt3": -0.41, "Pt4": -0.26}, "mean_basin_volumes_Å3": {"Pd": 13.9, "Pt": 16.7, "Sn": 13.3}}, "structure": {"cell": {"a": 3.996, "c": 11.965}, "sites": [["Pd", "1a", 0, 0, 0], ["Pt", "1c", 0.5, 0.5, 0], ["Pt", "2e", 0, 0.5, 0.5], ["Pt", "2h", 0.5, 0.5, 0.3329], ["Pt", "4i", 0, 0.5, 0.1638], ["Sn", "2g", 0, 0, 0.3264]], "relaxed_in": "r²SCAN", "starting_structure": "a calculated one from the Alexandria database"}, "ground_state": {"method": "r²SCAN", "program": "our DFT code", "energy_above_hull_meV_per_atom": 36, "magnetic_order": "none"}, "run_times": {"this_property": ["Our DFT code, r²SCAN single point with Bader charges (12 atoms, 486 k-points): 32 s on 4 vCPUs (AMD EPYC)."]}}